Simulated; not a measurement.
{"material": "amorphous SiO₂/largely crystalline HfO₂ with an oxide layer of 75% Tc and 25% Ge", "family": "dipole layers between amorphous silica and largely crystalline hafnia", "design": {"dopant": "Ge", "codopant": "Tc", "share": 75}, "added_cations_1e14_per_cm2": {"Ge": 1.81, "Tc": 5.44}, "method": "Learned potentials made this structure. NEP89 quenched the two films, and PET-MAD relaxed them, and then, with every mass set to 25 u, melted the middle of the stack at 5000 K, held it at 3200 K for 4.5 ps, cooled it to 1400 K in 9 ps and then to 100 K, and relaxed it. r²SCAN at 500 eV (PAW, Γ point, dipole correction) then relaxed it for up to 12 steps, towards 0.12 eV/Å. Atoms tagged 0 stayed where the potentials put them, and those tagged 2 moved as one body. The undoped stacks' and crystalline oxides' values were calculated beforehand in the DFT code, with the same PAW files. A threshold shift is the vacuum step of a blank, which is the same stack with a layer of HfO₂, less this stack's. In trials with Tc alone, no chain of bonds joined the silica to the hafnia in 8 of 11 cells. The shift of such a cell is that of two separate faces with the oxide between them, and not of a bonded gate stack.", "check_against_measurements": "This method missed its check: for six elements, differences between mean shifts were 0.32 V off, where 0.25 was allowed and predicting no change gives 0.44. That supports a large change's direction, and not its size. The other quantities are unchecked. No measured shift was compared for Ge. No measured shift was compared for Tc.", "limits": "There is no silicon channel, gate metal or fixed charge, and the layer was put at the interface by hand. The potentials have no explicit long-range electrostatics. PET-MAD's energies favour large dipoles more than r²SCAN's do, so it probably exaggerates differences between layers. The slab's free faces can set its gap. The melt's height is fixed by an assumed volume for each oxide, which the added thickness mostly repeats.", "note": "This is one small glass. Its step scatters from glass to glass by 0.6 to 1.2 V, depending on the layer, so only the mean of many is a prediction. A state's shares are as the DFT code divides it among the atoms, and another division would give other shares.", "zero_of_the_shifts": "The blank only adds HfO₂ to HfO₂, which should shift nothing, yet its vacuum step lies 0.26 ± 0.05 V from that of the stack with no layer, for an unknown cause. So the zero of these shifts is unsure by about that much, and those from the blank were mostly more negative than the measured ones.", "r2SCAN": {"vacuum_step_hafnia_less_silica_eV": -1.569, "slab_gap_eV": 1.25, "highest_filled_state_shares": {"Si": 0.0, "O": 0.95, "Hf": 0.03, "Ge": 0.02, "Tc": 0.0}, "lowest_empty_state_shares": {"Si": 0.0, "O": 0.47, "Hf": 0.03, "Ge": 0.0, "Tc": 0.5}, "threshold_shift_V": -0.272, "largest_force_left_eV_per_angstrom": 0.446, "dopants": {"Ge": {"effective_coordination_number": 3.98, "oxygen_bond_angstrom": 1.757, "share_of_its_oxygens_on_Si": 0.5, "share_of_its_oxygens_on_Hf": 0.38}, "Tc": {"effective_coordination_number": 4.21, "oxygen_bond_angstrom": 1.75, "share_of_its_oxygens_on_Si": 0.07, "share_of_its_oxygens_on_Hf": 0.48}}, "Si_O_Si_bridges": 45, "oxygens_on_one_Si": 6, "O_O_bonds": 0}, "structure_from_the_learned_potentials": {"cell_angstrom": [10.5, 10.5, 32.0], "elements": "Si O O O O Si Si O O O Si O Si O O Si Si O Si Si O O O O O O O Si O O Si O O O O O O O Si O Si Si O O Si O Si O O O O Si O O O O Si O O O Si O O Si O O Si O O Si Si Si O O O O Hf O O Hf Hf O O O O O Hf O O O O O Hf O O O Hf O O O O O O Hf O O Hf Hf Hf O O O O O Hf O O Hf Hf Hf O O Hf O O Hf O O O O Hf Hf O O Hf O Hf O Hf Hf O Hf Hf O O O O O O O O O O O O Ge Tc Tc O O O O O Ge O O O Tc O O O Tc Tc O Tc O O", "tags": "111110100100100011010101010011010011110010011010100100100001111001011011112111211211121112121122212211112122121221111112222221212122112222122222111111111111111111111111111111111", "positions_angstrom": [[7.659, 3.556, 12.502], [8.348, 9.433, 13.071], [2.012, 8.211, 11.406], [9.005, 6.524, 13.439], [9.134, 3.953, 13.025], [1.683, 9.349, 6.14], [9.187, 6.902, 9.86], [3.358, 4.165, 8.736], [4.925, 0.256, 5.898], [8.81, 8.347, 10.578], [9.61, 0.079, 6.325], [5.833, 0.377, 8.365], [3.115, 1.836, 11.71], [0.012, 7.313, 9.017], [5.95, 8.423, 5.568], [5.747, 9.278, 8.635], [7.839, 1.807, 10.176], [2.31, 3.152, 12.222], [7.364, 8.308, 6.413], [5.947, 1.248, 12.187], [2.105, 6.207, 7.984], [0.794, 5.231, 12.933], [8.967, 1.576, 6.147], [6.986, 2.174, 13.054], [4.511, 8.769, 7.689], [5.566, 8.99, 10.173], [7.072, 8.589, 7.996], [4.584, 9.181, 6.095], [8.656, 0.503, 10.796], [2.424, 0.405, 12.053], [1.116, 0.447, 8.445], [4.499, 1.84, 12.522], [8.209, 4.13, 6.837], [3.106, 8.949, 5.417], [6.742, 7.495, 11.903], [3.15, 5.818, 12.412], [6.303, 1.447, 10.61], [5.957, 10.147, 12.488], [8.014, 2.541, 7.069], [8.266, 6.064, 8.737], [8.067, 8.943, 14.593], [0.682, 6.831, 7.612], [0.907, 7.991, 6.534], [0.082, 9.739, 12.072], [5.706, 8.724, 11.754], [1.533, 2.036, 8.43], [9.056, 9.617, 11.599], [8.243, 2.182, 8.641], [1.641, 4.98, 10.448], [2.145, 10.183, 7.452], [6.48, 2.259, 6.661], [1.51, 9.756, 11.365], [10.131, 0.107, 7.882], [10.202, 5.732, 6.956], [3.761, 0.104, 22.975], [7.892, 6.78, 6.243], [8.597, 5.654, 7.187], [3.987, 2.076, 7.47], [8.492, 9.428, 6.005], [9.472, 5.81, 11.027], [2.011, 4.724, 12.028], [3.629, 6.608, 10.042], [8.02, 3.233, 10.937], [5.31, 1.259, 7.102], [0.48, 10.253, 5.446], [3.43, 1.948, 10.123], [3.064, 2.584, 8.668], [1.294, 10.257, 9.86], [4.329, 8.123, 12.296], [2.675, 5.5, 9.303], [3.273, 7.189, 11.539], [9.758, 5.385, 12.576], [0.205, 7.897, 22.699], [4.722, 6.403, 17.71], [1.954, 9.215, 24.769], [10.439, 2.534, 22.34], [3.679, 9.329, 21.372], [9.348, 0.094, 20.641], [8.952, 9.215, 24.768], [5.888, 6.881, 19.209], [1.963, 6.714, 22.472], [3.704, 8.888, 26.582], [1.258, 9.339, 16.354], [9.638, 7.46, 17.595], [0.325, 5.344, 22.882], [1.95, 1.242, 24.568], [9.19, 1.562, 19.097], [8.189, 2.348, 20.655], [3.75, 5.368, 22.933], [5.453, 3.963, 24.768], [9.618, 7.553, 20.524], [8.954, 3.967, 24.771], [5.626, 6.87, 22.502], [5.349, 2.922, 21.102], [3.703, 1.196, 26.522], [0.202, 6.448, 26.532], [3.705, 10.328, 25.051], [6.99, 2.599, 22.773], [7.204, 6.447, 26.527], [1.954, 3.966, 24.766], [0.529, 9.175, 18.882], [7.05, 0.202, 22.957], [5.29, 0.462, 21.144], [3.685, 4.128, 21.358], [0.206, 3.637, 26.581], [7.705, 6.257, 19.045], [5.453, 7.742, 26.158], [0.202, 10.33, 25.052], [7.128, 4.032, 21.206], [7.202, 3.637, 26.583], [3.934, 2.546, 22.928], [0.202, 8.89, 26.581], [8.951, 1.243, 24.571], [3.763, 4.131, 19.17], [0.396, 4.104, 20.844], [2.065, 5.395, 20.95], [4.953, 3.119, 16.824], [0.338, 9.224, 21.133], [9.042, 6.63, 22.428], [8.952, 7.743, 26.158], [8.954, 6.494, 24.574], [3.705, 6.446, 26.53], [5.453, 2.491, 26.157], [5.451, 1.242, 24.571], [0.203, 1.196, 26.524], [1.746, 1.463, 22.488], [7.201, 8.888, 26.582], [3.582, 7.684, 15.414], [5.451, 6.49, 24.574], [7.361, 7.747, 22.372], [8.953, 2.491, 26.157], [1.952, 7.744, 26.161], [3.187, 4.992, 15.699], [7.07, 5.271, 22.918], [0.204, 5.082, 25.058], [5.454, 9.213, 24.765], [3.704, 5.08, 25.056], [7.204, 1.195, 26.528], [8.825, 1.234, 22.352], [7.204, 5.078, 25.056], [1.952, 6.494, 24.577], [1.953, 2.491, 26.153], [7.204, 10.329, 25.054], [3.703, 3.637, 26.581], [7.003, 7.66, 14.593], [1.887, 6.754, 17.361], [6.726, 4.904, 12.774], [5.542, 5.583, 20.813], [7.079, 10.08, 15.395], [6.526, 3.744, 19.029], [0.218, 2.539, 19.53], [4.578, 1.491, 18.948], [6.933, 0.835, 17.983], [4.706, 10.241, 16.859], [10.486, 5.171, 19.127], [9.444, 6.505, 19.101], [4.987, 3.068, 18.497], [6.345, 10.044, 17.046], [5.177, 8.187, 20.523], [9.421, 2.027, 15.082], [8.946, 4.954, 21.204], [9.327, 8.866, 15.55], [8.705, 2.897, 17.634], [7.257, 6.522, 13.257], [10.251, 4.546, 15.905], [2.102, 8.117, 20.941], [7.563, 4.121, 15.364], [3.316, 6.446, 16.524], [1.989, 0.084, 21.053], [9.445, 0.095, 17.522], [6.595, 8.578, 17.93], [9.0, 3.416, 15.951], [10.376, 9.112, 17.258], [3.826, 7.912, 22.772], [5.439, 1.511, 22.507], [2.15, 2.92, 21.2], [0.128, 0.047, 22.884]]}, "structure_after_r2SCAN": {"cell_angstrom": [10.5, 10.5, 32.0], "elements": "Si O O O O Si Si O O O Si O Si O O Si Si O Si Si O O O O O O O Si O O Si O O O O O O O Si O Si Si O O Si O Si O O O O Si O O O O Si O O O Si O O Si O O Si O O Si Si Si O O O O Hf O O Hf Hf O O O O O Hf O O O O O Hf O O O Hf O O O O O O Hf O O Hf Hf Hf O O O O O Hf O O Hf Hf Hf O O Hf O O Hf O O O O Hf Hf O O Hf O Hf O Hf Hf O Hf Hf O O O O O O O O O O O O Ge Tc Tc O O O O O Ge O O O Tc O O O Tc Tc O Tc O O", "tags": "111110100100100011010101010011010011110010011010100100100001111001011011112111211211121112121122212211112122121221111112222221212122112222122222111111111111111111111111111111111", "positions_angstrom": [[7.644, 3.543, 12.457], [8.277, 9.423, 13.027], [1.994, 8.225, 11.397], [8.973, 6.528, 13.402], [9.092, 3.96, 13.036], [1.683, 9.349, 6.14], [9.186, 6.89, 9.851], [3.358, 4.165, 8.736], [4.925, 0.256, 5.898], [8.79, 8.32, 10.574], [9.61, 0.079, 6.325], [5.833, 0.377, 8.365], [3.09, 1.845, 11.71], [0.012, 7.313, 9.017], [5.95, 8.423, 5.568], [5.747, 9.278, 8.635], [7.83, 1.782, 10.159], [2.286, 3.163, 12.22], [7.364, 8.308, 6.413], [5.917, 1.256, 12.171], [2.105, 6.207, 7.984], [0.763, 5.225, 12.93], [8.967, 1.576, 6.147], [6.956, 2.181, 13.035], [4.511, 8.769, 7.689], [5.543, 8.994, 10.171], [7.072, 8.589, 7.996], [4.584, 9.181, 6.095], [8.625, 0.467, 10.765], [2.386, 0.422, 12.058], [1.116, 0.447, 8.445], [4.475, 1.853, 12.52], [8.209, 4.13, 6.837], [3.106, 8.949, 5.417], [6.706, 7.495, 11.896], [3.115, 5.836, 12.42], [6.287, 1.462, 10.602], [5.909, 10.158, 12.48], [8.014, 2.541, 7.069], [8.266, 6.064, 8.737], [7.961, 8.913, 14.527], [0.682, 6.831, 7.612], [0.907, 7.991, 6.534], [0.048, 9.726, 12.078], [5.674, 8.726, 11.748], [1.533, 2.036, 8.43], [9.032, 9.595, 11.574], [8.243, 2.182, 8.641], [1.631, 4.991, 10.446], [2.145, 10.183, 7.452], [6.48, 2.259, 6.661], [1.48, 9.764, 11.371], [10.131, 0.107, 7.882], [10.202, 5.732, 6.956], [3.0, 0.075, 22.884], [7.892, 6.78, 6.243], [8.597, 5.654, 7.187], [3.987, 2.076, 7.47], [8.492, 9.428, 6.005], [9.472, 5.788, 11.007], [1.988, 4.734, 12.028], [3.623, 6.607, 10.052], [8.06, 3.193, 10.923], [5.31, 1.259, 7.102], [0.48, 10.253, 5.446], [3.422, 1.95, 10.128], [3.064, 2.584, 8.668], [1.263, 10.263, 9.865], [4.304, 8.125, 12.308], [2.675, 5.5, 9.303], [3.249, 7.2, 11.537], [9.731, 5.379, 12.558], [-0.545, 7.877, 22.645], [3.837, 6.276, 17.674], [1.198, 9.187, 24.682], [9.665, 2.534, 22.235], [2.926, 9.304, 21.278], [8.655, 0.139, 20.54], [8.196, 9.187, 24.68], [5.087, 6.886, 19.078], [1.223, 6.695, 22.396], [2.948, 8.86, 26.494], [1.02, 9.549, 16.553], [8.871, 7.746, 17.548], [-0.411, 5.327, 22.762], [1.193, 1.214, 24.48], [8.507, 1.594, 19.007], [7.434, 2.354, 20.543], [3.005, 5.313, 22.845], [4.697, 3.935, 24.68], [8.801, 7.631, 20.478], [8.198, 3.939, 24.684], [4.876, 6.834, 22.427], [4.634, 2.911, 20.993], [2.946, 1.168, 26.435], [-0.554, 6.42, 26.445], [2.948, 10.3, 24.964], [6.265, 2.595, 22.681], [6.447, 6.419, 26.44], [1.198, 3.938, 24.679], [-0.029, 9.14, 18.919], [6.231, 0.222, 22.839], [4.504, 0.486, 21.033], [2.938, 4.127, 21.232], [-0.55, 3.609, 26.494], [6.94, 6.41, 18.923], [4.697, 7.714, 26.07], [-0.554, 10.302, 24.965], [6.397, 4.056, 21.082], [6.446, 3.609, 26.496], [3.232, 2.478, 22.831], [-0.554, 8.862, 26.494], [8.195, 1.215, 24.484], [2.978, 3.976, 19.06], [-0.353, 4.191, 20.723], [1.37, 5.416, 20.828], [4.271, 3.281, 16.654], [-0.412, 9.214, 21.073], [8.292, 6.642, 22.343], [8.196, 7.715, 26.071], [8.198, 6.466, 24.486], [2.948, 6.418, 26.442], [4.696, 2.463, 26.07], [4.694, 1.214, 24.484], [-0.554, 1.168, 26.437], [0.99, 1.436, 22.403], [6.445, 8.86, 26.495], [3.094, 7.723, 15.33], [4.695, 6.462, 24.487], [6.593, 7.736, 22.327], [8.197, 2.463, 26.07], [1.196, 7.716, 26.074], [2.45, 5.061, 15.457], [6.293, 5.235, 22.821], [-0.553, 5.054, 24.971], [4.698, 9.185, 24.678], [2.948, 5.052, 24.969], [6.448, 1.167, 26.441], [8.115, 1.255, 22.24], [6.448, 5.05, 24.968], [1.196, 6.466, 24.489], [1.197, 2.463, 26.066], [6.448, 10.301, 24.967], [2.947, 3.609, 26.494], [6.96, 7.603, 14.561], [1.095, 6.874, 17.022], [6.701, 4.89, 12.65], [4.777, 5.591, 20.702], [6.895, 9.982, 15.333], [5.779, 3.854, 18.919], [-0.506, 2.638, 19.437], [4.102, 1.459, 18.647], [6.514, 0.579, 17.933], [4.37, 10.657, 16.262], [9.731, 5.363, 19.084], [8.681, 6.703, 18.958], [4.303, 3.096, 18.314], [5.823, 10.035, 16.772], [4.414, 8.22, 20.361], [8.901, 2.092, 15.11], [8.19, 4.968, 21.118], [9.271, 8.964, 15.438], [7.926, 2.925, 17.568], [7.224, 6.478, 13.218], [10.02, 4.362, 16.205], [1.344, 8.108, 20.903], [7.397, 4.485, 15.269], [2.589, 6.473, 16.342], [1.245, 0.091, 20.963], [9.172, 0.279, 17.426], [5.543, 8.524, 17.564], [8.588, 3.492, 15.998], [10.024, 9.257, 17.231], [3.098, 7.881, 22.67], [4.739, 1.514, 22.4], [1.388, 2.951, 21.201], [-0.627, 0.045, 22.804]]}, "run_times": ["melt and quench of 2 cells with the learned potential PET-MAD, 64 runs (177 atoms): 2,318 to 9,558 s each on 4 vCPUs (AMD EPYC, Intel Xeon).", "r²SCAN relaxation, 124 runs (177 atoms): 171 to 2,116 s each on 16 vCPUs (AMD EPYC, Intel Xeon).", "HSE06 single point, 3 runs (177 atoms): 938 to 993 s each on 16 vCPUs (AMD EPYC)."]}